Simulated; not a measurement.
{"formula": "Mn3Co4Ga", "space_group": "I4/mmm", "property": "relaxed structure and formation energy", "method": {"name": "r²SCAN", "program": "dft", "known_error": "On magnetic metals in our tests, it missed measured formation enthalpies by 0.08 eV per atom and volumes by 2% on average. Its competing phases and elements may have used one too. Put on one zero, their energies agreed within 0.13 meV per atom in nine of ten, but about one magnetic run in fifty ended in another state."}, "notes": ["A learned potential took the relaxation's first steps, and DFT finished it. No distortion of lower symmetry was looked for, except any that an order of spins or orbitals brings, so the crystal may be unstable against one.", "The hull is built from a list of measured and predicted phases of these elements, in the same method. Most of those were relaxed by a learned potential and then loosely by DFT, which in a few left the potential's cell as it was.", "In our tests the cohesive energies of 22 transition metals missed by 0.4 eV per atom on average, and a compound carries its elements' errors in proportion.", "The states at the Fermi level are averaged over about 0.1 eV.", "A label such as Mn1 counts that element's sites, in the structure's order.", "The formation energy is relative to antiferromagnetic δ-Mn (lower in r²SCAN than its usual form), ferromagnetic fcc Co (lower in r²SCAN than its usual form) and α-Ga.", "Our list of phases has no other structure of this formula, so none was compared.", "r²SCAN puts the magnetic metals Cr, Fe and Co too low in energy beside many of their compounds, so one that has been made can seem unstable, most of all where that element is among its competing phases. In our tests, the formation energies of CoSb, Co₂P, Zr₂Co, HfCo₂, FeGe, FeSi and Cr₃Si lay about 0.1 to 0.2 eV per atom above measured ones, but those of Pt's alloys with Cr or Fe (CrPt₃, FePt, FePt₃ and Fe₃Pt) lay about as far below.", "r²SCAN can give a metal moments that are too large, or that the real one lacks, and can choose the wrong order.", "r²SCAN's large moments on Mn made several metals' volumes over 5% too large in our tests."], "values": {"formation_energy_eV_per_atom": -0.161, "energy_above_hull_meV_per_atom": 46, "cohesive_energy_eV_per_atom": 4.09, "band_gap_eV": 0.0, "states_at_fermi_level_per_eV_per_atom": 0.62, "unenhanced_sommerfeld_coefficient_mJ_per_K2_per_mol_of_atoms": 1.47, "density_g_per_cm3": 8.54, "volume_Å3_per_atom": 11.43, "magnetic_order": "ferromagnetic", "kind_of_order_is_decided_in_this_method": true, "net_moment_μB_per_formula_unit": 12.16, "dimensions_of_bonding": 3, "is_polar": false, "nearest_neighbours_Å": {"Mn–Co": 2.43, "Co–Ga": 2.48}, "neighbours": {"Mn1": "8 Co at 2.48 Å, 4 Ga at 2.83 Å and 2 Mn at 2.87 Å", "Mn2": "8 Co (4 at 2.43 and 4 at 2.44 Å), 5 Mn (4 at 2.83 and 1 at 2.87 Å) and 1 Ga at 2.84 Å", "Co": "6 Mn (2 at 2.43, 2 at 2.44 and 2 at 2.48 Å), 2 Ga at 2.48 Å and 5 Co (1 at 2.77 and 4 at 2.83 Å)", "Ga": "8 Co at 2.48 Å and 6 Mn (4 at 2.83 and 2 at 2.84 Å)"}, "lowest_mixture_of_other_formulas": [{"formula": "Mn4Co11Ga5", "space_group": "R-3m", "share_of_atoms": 0.5, "formation_energy_eV_per_atom": -0.213, "structure_is_by_analogy": true}, {"formula": "Mn2Co", "space_group": "I4/mmm", "share_of_atoms": 0.325, "formation_energy_eV_per_atom": -0.227, "structure_is_from": "our own calculations"}, {"formula": "MnCo2", "space_group": "Cmmm", "share_of_atoms": 0.175, "formation_energy_eV_per_atom": -0.151, "structure_is_from": "our own calculations"}], "energy_above_that_mixture_meV_per_atom": 46}, "structure": {"cell": {"a": 4.003, "c": 11.417}, "sites": [["Mn", "2a", 0, 0, 0], ["Mn", "4e", 0, 0, 0.2513], ["Co", "8g", 0, 0.5, 0.1286], ["Ga", "2b", 0, 0, 0.5]], "relaxed_in": "r²SCAN", "before_relaxation": {"source": "a calculated one from the Alexandria database", "space_group": "I4/mmm", "cell": {"a": 4.023, "c": 11.486}, "sites": [["Mn", "2a", 0, 0, 0], ["Mn", "4e", 0, 0, 0.2512], ["Co", "8g", 0, 0.5, 0.1294], ["Ga", "2b", 0, 0, 0.5]]}}, "notes_on_the_results": {"notes": ["The relaxed crystal is itself among the listed phases, one from Alexandria."]}, "run_times": {"relaxation_and_ground_state": ["The learned potential PET-OMat, first guess at the structure, which DFT may not use (8 atoms): 6 s on 4 vCPUs (Intel Xeon).", "r²SCAN single point, 21 runs (spin-polarised): from 7 s (8 atoms, 100 k-points) to 54 s (32 atoms, 128 k-points, light settings) on 4 vCPUs, summing to 8.7 min.", "r²SCAN single point (32 atoms, 216 k-points, spin-polarised): 31 s on 16 vCPUs (AMD EPYC).", "r²SCAN relaxation (8 atoms, 400 k-points, spin-polarised, 5 steps): 5 s on 16 vCPUs (AMD EPYC).", "r²SCAN relaxation, 4 runs (spin-polarised): from 30 s (16 atoms, 196 k-points, 2 steps) to 2.5 min (16 atoms, 200 k-points, 10 steps) on 4 vCPUs (Intel Xeon), summing to 5.0 min.", "r²SCAN relaxation, 2 runs (spin-polarised): 4 s (16 atoms, 192 k-points, 2 steps) and 5 s (32 atoms, 120 k-points, 8 steps) on one H100 GPU.", "r²SCAN single point, 2 runs (8 atoms, 512 k-points, spin-polarised, light settings): 4.0 to 4.1 min each on 4 vCPUs (Intel Xeon 6975P-C).", "r²SCAN single point with band energies, 2 runs (8 atoms, 864 k-points, spin-polarised): 13 s (bands at 7 k-points) and 31 s (bands at 187 k-points) on 4 vCPUs.", "Together these used 1.7 vCPU-hours and 9 s of an H100."]}}